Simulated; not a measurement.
{"formula": "CaAg8Bi3", "space_group": "P3m1", "property": "Bader charges", "method": {"name": "r²SCAN, with Bader's analysis of the density", "program": "our DFT code", "known_error": "In our tests on over 100 crystals, our DFT code's and VASP's mean charges of an element differed by 0.01 e in the median, and by about 0.3 e at most, in perchlorates, where our DFT code's match a calculation with all the electrons."}, "notes": ["Sites are numbered by element in the order of the structure's list, and are given only where an element's atoms differ by 0.05 e or more.", "A Bader charge is not an oxidation state: in a salt it's usually smaller, and in an alloy it also counts how the atoms share the space.", "Our own script averages the atoms' charges, and gives any maximum of the density on a bond between two like atoms of a non-metal or metalloid to those atoms.", "Electrons between the atoms, as in an electride, count as an atom's unless the density has a maximum there.", "The values leave out spin–orbit coupling."], "values": {"mean_charges_e": {"Ca": 1.42, "Ag": -0.18, "Bi": 0.0}, "charges_of_unlike_sites_e": {"Ag1": -0.21, "Ag2": -0.09, "Ag3": -0.15, "Ag4": -0.23, "Bi1": 0.04, "Bi2": -0.2, "Bi3": 0.18}, "mean_basin_volumes_Å3": {"Ca": 14.4, "Ag": 20.0, "Bi": 28.7}}, "structure": {"cell": {"a": 5.698, "c": 9.248}, "sites": [["Ca", "1a", 0, 0, 0], ["Ag", "1b", "1/3", "2/3", 0.0603], ["Ag", "1b", "1/3", "2/3", 0.5602], ["Ag", "3d", 0.1651, 0.8349, 0.3117], ["Ag", "3d", 0.5011, 0.4989, 0.8116], ["Bi", "1a", 0, 0, 0.622], ["Bi", "1c", "2/3", "1/3", 0.1099], ["Bi", "1c", "2/3", "1/3", 0.518]], "relaxed_in": "r²SCAN", "starting_structure": "a calculated one from the Alexandria database"}, "ground_state": {"method": "r²SCAN", "program": "our DFT code", "energy_above_hull_meV_per_atom": 98, "magnetic_order": "none"}, "run_times": {"this_property": ["Our DFT code, r²SCAN single point with Bader charges (12 atoms, 450 k-points): 88 s on 4 vCPUs (Intel Xeon)."]}}